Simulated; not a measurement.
{"material": "Bi(0001) on Ti₂N(101) (anti-rutile structure)", "family": "metal films on conducting carbides and nitrides", "design": {"metal": "Bi(0001)", "substrate": "Ti2N(101)"}, "interface": "Bi(0001) on Ti₂N(101) (anti-rutile structure)", "metal_structure": "α-arsenic", "model": "A clean film on a clean face, at 0 K. It is strained to a common cell with at least six of its atoms to a layer, and never to a smaller one or a multiple of that, even where the two lattices match, so it usually meets the face at many different sites. The work of adhesion is the work to part them, or twice the metal's surface energy if that is less. The contact angle follows from it by the Young–Dupré equation.", "method": "r²SCAN+rVV10 with PAW at 450 eV, in the DFT code. The learned potential PET-MAD searched for the face's reconstruction and the film's placing, and DFT relaxed the lowest that it found, with the ceramic's lower half held and the film's outer layers rigid. There is no dipole correction. Each material's crystal and surface energy, and an insulator's band edges, were calculated once beforehand, and aren't among this design's timed runs.", "check_against_measurements": {"summary": "The work of adhesion was compared with published wetting, mostly read at second hand (Samsonov 1980, Xiao 1996, Nicholas 1998, Frage 2002, and others). Nearly all is of liquid drops, whose works were divided by 0.78, the median ratio of the liquids' measured tensions to the calculated surface energies. Only six pairs on these crystals were scored, too few for a verdict. Changes between Ag, Cu, Co and Ni on TiN were 0.89 J/m² off, against 1.68 for predicting none. The one change of substrate was 2.7 J/m² off, against a single doubtful angle for Co on ZrN, so the least change is supported only for a change of metal. On TiN and TiC, Ag, Cu, Co and Sn came out 0.5 to 1.2 J/m² too high. Pairs that reacted in the laboratory or were disputed were left out, though some are allowed here, such as Co on TiC. The angle was not scored, and the height is unchecked. Those six are all on the rock salt structure. Two that were found later, Cu on Mo₂C and Ag on Ti₂SnC, were missed by 0.1 and 0.2 J/m². The second was calculated to wet fully, so its value is just twice silver's surface energy. The other structures are unchecked, as are films of Sb, Bi and compounds.", "properties": {"work of adhesion": {"bar": "missed, with an error in a change of 1.30 J/m² where at most 0.45 was allowed, on 4 independent changes where 8 were needed", "least_change_taken_as_resolved": "1.5 J/m²"}}}, "warnings": ["There is no spin–orbit coupling, which weakens the bonds of metallic bismuth, and lowers the conduction edge of a compound of lead or bismuth."], "caution": "Some of these results are doubtful; see the notes after them.", "work_of_adhesion_J_per_m2": 0.62, "work_to_part_J_per_m2": 1.8, "work_to_part_before_sides_relax_J_per_m2": 3.18, "work_to_part_by_PET_MAD_J_per_m2": 1.48, "given_back_as_sides_relax_J_per_m2": {"film": 1.08, "ceramic": 0.3}, "contact_angle_degrees": 0, "metal_surface_energy_J_per_m2": 0.31, "ceramic_surface_energy_mean_of_both_faces_J_per_m2": 2.99, "first_layer_above_highest_ceramic_atom_angstrom": 1.71, "first_layer_to_nearest_ceramic_atom": {"Bi–Ti": {"least_angstrom": 2.85, "mean_angstrom": 2.93, "film_atoms": 7, "film_atoms_near_the_least": 7, "near_means_within_angstrom": 0.35}, "Bi–N": {"least_angstrom": 2.8, "mean_angstrom": 3.19, "film_atoms": 7, "film_atoms_near_the_least": 4, "near_means_within_angstrom": 0.35}}, "in_the_top_angstrom_of_a_cell_of_the_bare_face": "2 Ti and 2 N", "area_angstrom2": 113.8, "film_principal_strains": [-0.0341, -0.0491], "angle_as_laid_between_film_shortest_in_plane_bond_and_face_shortest_repeat_degrees": 11.1, "k_mesh": [3, 3, 1], "crystals": ["Ti₂N is indexed in P42/mnm, with a = 4.925 Å, c = 3.019 Å, as DFT relaxed it. It started from the Crystallography Open Database's entry 1100031, which PET-MAD relaxed first.", "Bi is indexed in R-3m, with a = 4.521 Å, c = 12.034 Å, as DFT relaxed it. It started from the Crystallography Open Database's entry 9009658, which PET-MAD relaxed first."], "structure_relaxed_by_PET_MAD": {"cell_angstrom": [[-5.776, 9.85, 0.0], [-5.776, -9.85, 0.0], [0.0, 0.0, 33.651]], "elements": ["Ti", "Ti", "Ti", "Ti", "Ti", "Ti", "Ti", "Ti", "N", "N", "N", "N", "N", "N", "N", "N", "Ti", "Ti", "Ti", "Ti", "Ti", "Ti", "Ti", "Ti", "Ti", "Ti", "Ti", "Ti", "Ti", "Ti", "Ti", "Ti", "N", "N", "N", "N", "N", "N", "N", "N", "Ti", "Ti", "Ti", "Ti", "Ti", "Ti", "Ti", "Ti", "Ti", "Ti", "Ti", "Ti", "Ti", "Ti", "Ti", "Ti", "N", "N", "N", "N", "N", "N", "N", "N", "Ti", "Ti", "Ti", "Ti", "Ti", "Ti", "Ti", "Ti", "Ti", "Ti", "Ti", "Ti", "Ti", "Ti", "Ti", "Ti", "N", "N", "N", "N", "N", "N", "N", "N", "Ti", "Ti", "Ti", "Ti", "Ti", "Ti", "Ti", "Ti", "Bi", "Bi", "Bi", "Bi", "Bi", "Bi", "Bi", "Bi", "Bi", "Bi", "Bi", "Bi", "Bi", "Bi", "Bi", "Bi", "Bi", "Bi", "Bi", "Bi", "Bi", "Bi", "Bi", "Bi", "Bi", "Bi", "Bi", "Bi", "Bi", "Bi", "Bi", "Bi", "Bi", "Bi", "Bi", "Bi", "Bi", "Bi", "Bi", "Bi", "Bi", "Bi"], "positions_angstrom": [[-10.02, -1.518, 5.503], [-4.244, 3.407, 5.503], [-4.244, -6.443, 5.503], [-4.244, -1.518, 5.503], [-7.138, -0.95, 5.5], [-7.138, -5.875, 5.5], [-7.138, 3.975, 5.5], [-1.361, -0.95, 5.5], [-5.99, -2.518, 5.941], [-5.99, -7.443, 5.941], [-5.99, 2.407, 5.941], [-5.99, 7.332, 5.941], [-3.103, 4.981, 5.941], [-3.103, 0.056, 5.941], [-8.88, 0.056, 5.941], [-3.103, -4.868, 5.941], [-7.734, -3.369, 6.743], [-1.957, 1.556, 6.743], [-7.734, 1.556, 6.743], [-7.734, 6.48, 6.743], [-4.846, 5.831, 6.745], [-4.846, 0.906, 6.745], [-10.623, 0.906, 6.745], [-4.846, -4.019, 6.745], [-5.91, -1.486, 7.863], [-5.91, -6.412, 7.863], [-5.91, 3.438, 7.863], [-5.91, 8.363, 7.863], [-8.798, -0.977, 7.863], [-3.022, 3.948, 7.863], [-8.798, 3.948, 7.863], [-3.022, -0.977, 7.863], [-7.61, -2.47, 8.602], [-1.834, 2.455, 8.602], [-7.61, 2.455, 8.602], [-1.834, -2.47, 8.602], [-4.722, 4.932, 8.602], [-4.722, 0.007, 8.602], [-10.498, 0.007, 8.602], [-4.722, -4.918, 8.602], [-9.263, -3.463, 9.362], [-3.486, 1.462, 9.362], [-9.263, 1.462, 9.362], [-3.486, -3.463, 9.362], [-6.374, -3.924, 9.362], [-0.598, 1.001, 9.362], [-6.374, 1.001, 9.362], [-6.374, 5.926, 9.362], [-7.532, -1.471, 10.416], [-7.535, -6.386, 10.412], [-7.531, 3.462, 10.422], [-1.763, -1.476, 10.415], [-10.425, -0.998, 10.408], [-4.65, 3.94, 10.419], [-4.647, -5.914, 10.423], [-4.642, -1.002, 10.417], [-9.187, -2.448, 11.18], [-3.413, 2.496, 11.185], [-9.182, 2.492, 11.192], [-3.412, -2.454, 11.201], [-6.3, -4.936, 11.192], [-0.523, -0.02, 11.173], [-6.291, -0.027, 11.186], [-6.304, 4.914, 11.201], [-5.064, 6.388, 11.924], [-5.062, 1.465, 11.906], [-5.052, -8.39, 11.905], [-5.057, -3.474, 11.945], [-7.944, -3.92, 11.932], [-2.17, 1.007, 11.889], [-7.938, 1.006, 11.904], [-7.95, 5.932, 11.955], [-9.11, -1.471, 13.003], [-3.329, 3.451, 13.034], [-9.1, 3.46, 13.047], [-3.336, -1.501, 13.072], [-6.213, -1.002, 13.029], [-6.224, -5.913, 13.043], [-6.212, 3.973, 13.072], [-6.215, 8.859, 13.009], [-5.023, 7.356, 13.713], [-5.002, 2.435, 13.706], [-5.004, -7.441, 13.722], [-5.055, -2.509, 13.744], [-7.934, -4.898, 13.717], [-2.129, 0.044, 13.664], [-7.888, 0.035, 13.706], [-7.927, 4.967, 13.762], [-6.623, -3.552, 14.563], [-0.889, 1.437, 14.418], [-6.616, 1.457, 14.424], [-6.669, 6.408, 14.524], [-3.704, 6.025, 14.478], [-3.775, 0.985, 14.412], [-9.527, 0.991, 14.418], [-3.762, -3.891, 14.575], [-5.434, -5.947, 16.045], [-2.456, 2.088, 16.824], [-7.939, -1.409, 16.143], [-5.373, 9.124, 16.106], [-5.277, 4.34, 16.177], [-8.28, 2.466, 16.643], [-2.799, -1.455, 16.158], [-5.189, -3.097, 17.376], [-3.097, -8.376, 19.52], [-5.345, 0.652, 16.947], [-8.429, -1.514, 19.365], [-2.483, 5.369, 17.256], [-7.895, 5.534, 17.352], [0.332, -0.379, 19.221], [-4.326, -6.124, 22.527], [0.626, -0.495, 22.527], [-3.5, -1.902, 22.527], [-7.626, -3.31, 22.527], [-2.675, 2.319, 22.527], [-6.801, 0.912, 22.527], [-5.976, 5.133, 22.527], [-6.801, -5.655, 24.14], [-1.85, -0.026, 24.14], [-5.976, -1.433, 24.14], [-4.326, 7.009, 24.14], [-5.151, 2.788, 24.14], [-9.277, 1.381, 24.14], [-2.675, -4.248, 24.14], [-5.151, -3.779, 26.538], [-5.976, -8.0, 26.538], [-4.326, 0.443, 26.538], [-8.452, -0.964, 26.538], [-3.5, 4.664, 26.538], [-7.626, 3.257, 26.538], [-1.025, -2.372, 26.538], [-4.326, -6.124, 28.151], [0.626, -0.495, 28.151], [-3.5, -1.902, 28.151], [-7.626, -3.31, 28.151], [-2.675, 2.319, 28.151], [-6.801, 0.912, 28.151], [-5.976, 5.133, 28.151]]}, "structure_relaxed_by_DFT": {"cell_angstrom": [[-5.776, 9.85, 0.0], [-5.776, -9.85, 0.0], [0.0, 0.0, 33.651]], "elements": ["Ti", "Ti", "Ti", "Ti", "Ti", "Ti", "Ti", "Ti", "N", "N", "N", "N", "N", "N", "N", "N", "Ti", "Ti", "Ti", "Ti", "Ti", "Ti", "Ti", "Ti", "Ti", "Ti", "Ti", "Ti", "Ti", "Ti", "Ti", "Ti", "N", "N", "N", "N", "N", "N", "N", "N", "Ti", "Ti", "Ti", "Ti", "Ti", "Ti", "Ti", "Ti", "Ti", "Ti", "Ti", "Ti", "Ti", "Ti", "Ti", "Ti", "N", "N", "N", "N", "N", "N", "N", "N", "Ti", "Ti", "Ti", "Ti", "Ti", "Ti", "Ti", "Ti", "Ti", "Ti", "Ti", "Ti", "Ti", "Ti", "Ti", "Ti", "N", "N", "N", "N", "N", "N", "N", "N", "Ti", "Ti", "Ti", "Ti", "Ti", "Ti", "Ti", "Ti", "Bi", "Bi", "Bi", "Bi", "Bi", "Bi", "Bi", "Bi", "Bi", "Bi", "Bi", "Bi", "Bi", "Bi", "Bi", "Bi", "Bi", "Bi", "Bi", "Bi", "Bi", "Bi", "Bi", "Bi", "Bi", "Bi", "Bi", "Bi", "Bi", "Bi", "Bi", "Bi", "Bi", "Bi", "Bi", "Bi", "Bi", "Bi", "Bi", "Bi", "Bi", "Bi"], "positions_angstrom": [[-10.02, -1.518, 5.503], [-4.244, 3.407, 5.503], [-4.244, -6.443, 5.503], [-4.244, -1.518, 5.503], [-7.138, -0.95, 5.5], [-7.138, -5.875, 5.5], [-7.138, 3.975, 5.5], [-1.361, -0.95, 5.5], [-5.99, -2.518, 5.941], [-5.99, -7.443, 5.941], [-5.99, 2.407, 5.941], [-5.99, 7.332, 5.941], [-3.103, 4.981, 5.941], [-3.103, 0.056, 5.941], [-8.88, 0.056, 5.941], [-3.103, -4.868, 5.941], [-7.734, -3.369, 6.743], [-1.957, 1.556, 6.743], [-7.734, 1.556, 6.743], [-7.734, 6.48, 6.743], [-4.846, 5.831, 6.745], [-4.846, 0.906, 6.745], [-10.623, 0.906, 6.745], [-4.846, -4.019, 6.745], [-5.91, -1.486, 7.863], [-5.91, -6.412, 7.863], [-5.91, 3.438, 7.863], [-5.91, 8.363, 7.863], [-8.798, -0.977, 7.863], [-3.022, 3.948, 7.863], [-8.798, 3.948, 7.863], [-3.022, -0.977, 7.863], [-7.61, -2.47, 8.602], [-1.834, 2.455, 8.602], [-7.61, 2.455, 8.602], [-1.834, -2.47, 8.602], [-4.722, 4.932, 8.602], [-4.722, 0.007, 8.602], [-10.498, 0.007, 8.602], [-4.722, -4.918, 8.602], [-9.263, -3.463, 9.362], [-3.486, 1.462, 9.362], [-9.263, 1.462, 9.362], [-3.486, -3.463, 9.362], [-6.374, -3.924, 9.362], [-0.598, 1.001, 9.362], [-6.374, 1.001, 9.362], [-6.374, 5.926, 9.362], [-7.548, -1.464, 10.408], [-7.541, -6.386, 10.412], [-7.542, 3.463, 10.421], [-1.772, -1.47, 10.413], [-10.431, -0.999, 10.405], [-4.662, 3.93, 10.408], [-4.657, -5.924, 10.411], [-4.649, -1.0, 10.422], [-9.198, -2.449, 11.18], [-3.431, 2.489, 11.176], [-9.198, 2.492, 11.193], [-3.418, -2.446, 11.211], [-6.304, -4.939, 11.199], [-0.539, -0.02, 11.181], [-6.309, -0.025, 11.178], [-6.315, 4.902, 11.208], [-5.074, 6.377, 11.902], [-5.082, 1.456, 11.898], [-5.07, -8.392, 11.892], [-5.062, -3.477, 11.934], [-7.948, -3.913, 11.915], [-2.193, 1.011, 11.887], [-7.958, 1.014, 11.896], [-7.958, 5.94, 11.942], [-9.124, -1.494, 13.02], [-3.347, 3.438, 13.015], [-9.108, 3.454, 13.049], [-3.357, -1.5, 13.092], [-6.235, -1.01, 13.005], [-6.232, -5.901, 13.051], [-6.233, 3.977, 13.081], [-6.236, 8.873, 13.02], [-5.035, 7.336, 13.682], [-5.005, 2.441, 13.708], [-5.006, -7.449, 13.716], [-5.086, -2.509, 13.741], [-7.952, -4.919, 13.699], [-2.133, 0.062, 13.663], [-7.89, 0.018, 13.69], [-7.933, 4.963, 13.77], [-6.723, -3.475, 14.543], [-0.93, 1.504, 14.42], [-6.638, 1.466, 14.391], [-6.718, 6.46, 14.513], [-3.769, 5.928, 14.42], [-3.804, 0.961, 14.428], [-9.566, 0.95, 14.384], [-3.812, -3.924, 14.556], [-5.534, -5.885, 15.978], [-2.437, 2.018, 16.84], [-8.1, -1.403, 16.14], [-5.502, 9.102, 15.995], [-5.407, 4.453, 16.226], [-8.345, 2.428, 16.58], [-2.91, -1.489, 16.115], [-5.363, -3.01, 17.297], [-3.397, -8.358, 19.409], [-5.378, 0.785, 16.942], [-8.81, -1.542, 19.251], [-2.602, 5.292, 17.187], [-8.079, 5.539, 17.296], [-0.034, -0.237, 19.002], [-4.29, -6.157, 22.311], [0.662, -0.529, 22.311], [-3.464, -1.936, 22.311], [-7.59, -3.343, 22.311], [-2.639, 2.285, 22.311], [-6.765, 0.878, 22.311], [-5.94, 5.1, 22.311], [-6.765, -5.688, 23.924], [-1.814, -0.06, 23.924], [-5.94, -1.467, 23.924], [-4.29, 6.976, 23.924], [-5.115, 2.754, 23.924], [-9.241, 1.347, 23.924], [-2.639, -4.281, 23.924], [-5.115, -3.812, 26.322], [-5.94, -8.033, 26.322], [-4.29, 0.409, 26.322], [-8.416, -0.998, 26.322], [-3.464, 4.631, 26.322], [-7.59, 3.224, 26.322], [-0.989, -2.405, 26.322], [-4.29, -6.157, 27.935], [0.662, -0.529, 27.935], [-3.464, -1.936, 27.935], [-7.59, -3.343, 27.935], [-2.639, 2.285, 27.935], [-6.765, 0.878, 27.935], [-5.94, 5.1, 27.935]]}, "work_of_adhesion_is_capped": "The calculated work to part is larger than the metal's own work of cohesion, so the work of adhesion is the latter. The work to part is the interface's, and a margin of under about 0.1 J/m² doesn't settle which would break first.", "notes_on_the_results": {"known_limit": "The work to part is the strained film's, while the metal's surface energy is the unstrained one. The contact angle, the cap on the work of adhesion and any interface energy therefore mix the two, and may be biased where the strain changes the film's area by over 5%, as it does in this cell. The size of that bias wasn't calculated. ", "warnings": ["The first layer's atoms have moved sideways against one another by 1.5 Å in rms, so that layer has turned or rearranged under the rest of the film, and the results are for that structure. In PET-MAD this placing takes 1.48 J/m² to part, against a median of 1.43 for all 16.", "The ceramic's top, from which the height is taken, is at its highest Ti, and 0.30 Å above the bare face's. Of the atoms in its outer 1 Å, 8 of 8 Ti have risen by 0.13 to 0.30 Å and 6 of 8 N have sunk by 0.12 to 0.17 Å. The rest have kept their heights within 0.1 Å.", "Relaxed from where they part, the two sides would give 2.29 J/m². The work to part is less, since a side lies lower when it's relaxed as it was first made.", "In every placing that PET-MAD tried, some atom left its layer, so this interface is not abrupt."]}, "run_times": ["search of a film's placings with PET-MAD (138 atoms): 259 s on 16 vCPUs (AMD EPYC).", "r²SCAN+rVV10 relaxation of a slab, 6 runs (42 to 138 atoms): 59 to 1,101 s each on 16 vCPUs (AMD EPYC, Intel Xeon)."]}